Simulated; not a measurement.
{"material": "amorphous SiSnO₄ on GaN", "family": "amorphous insulators on GaN and silicon carbide", "design": {"channel": "GaN", "host": "Sn", "guest": "Si", "share": 0.5, "nitrogen": 0}, "what": "one periodic stack of amorphous SiSnO₄ and GaN(0001), with two interfaces", "formula": "Ga120Sn20H18N120O89Si20", "method": "Quenched from the melt with the learned potential PET-MAD, and partly relaxed in r²SCAN with the channel's inner planes held. The barriers use this stack's line-up, HSE06 edges for the channel, and dielectric-dependent PBE0 edges for the vibrating glass. The channel is two mirrored halves, whose backs are capped with hydrogen and face each other across a gap.", "check_against_measurements": {"summary": "Barriers for holes were compared with 18 photoemission values from three groups, mostly of simple oxides on GaN. A change of insulator within one group's values was 0.63 eV off, against 1.03 eV for predicting no change, but among the metal oxides alone it was hardly better than predicting no change. Barriers for electrons failed the same check (1.6 eV off, no better than no change), and oxynitrides, the interface's own dipole and the other properties are unchecked.", "properties": {"barrier for holes": {"bar": "missed, with an error in a change of 0.63 eV, where 0.5 was allowed and predicting no change gives 1.03", "least_change_taken_as_resolved": "0.65 eV"}}, "failed": {"barrier for electrons": "an error in a change of 1.63 eV, against a bar of 0.50 and 1.60 for predicting no change"}}, "caveats": ["The hybrid's gaps of these glasses can miss those of real films by about 2 eV either way. Silica's is 9.9 eV against a measured 8.9 (Afanas'ev and Stesmans, 2000), and MgO's barriers on GaN are 2.3 eV for holes and 0.1 for electrons, against a measured 1.2 and 2.8 (Supardan and colleagues, 2019)."], "caution": "Some of these results are doubtful; see the notes after them.", "against_photoemission": "This very pair wasn't compared. In the check's SiO₂ on GaN, the barrier for holes is within 0.1 eV of the median of 2 series of measurements (whose values span 1.2 eV). This design may miss by another amount.", "quench_ps": 13.8, "barriers_ev": {"electrons": 0.661, "holes": 1.737}, "r2scan_gap_at_one_k_point_ev": 1.962, "largest_force_left_ev_angstrom": 0.103, "structure_from_learned_potential": {"lattice_angstrom": [[9.567, 5.524, 0.0], [-9.567, 5.524, 0.0], [0.0, 0.0, 48.797]], "sites_fractional": [["Ga", 0.0001, 0.4963, 0.5718], ["Ga", 0.1653, 0.8303, 0.5731], ["Ga", 0.0041, 0.9977, 0.5758], ["Ga", 0.1554, 0.3226, 0.5784], ["Ga", 0.3314, 0.6675, 0.5761], ["Ga", 0.3371, 0.176, 0.5764], ["Ga", 0.5011, 0.4979, 0.574], ["Ga", 0.6681, 0.8337, 0.573], ["Ga", 0.5, 0.0004, 0.5773], ["Ga", 0.6689, 0.3306, 0.5735], ["Ga", 0.8329, 0.6637, 0.5722], ["Ga", 0.8332, 0.1667, 0.5757], ["N", 0.1686, 0.6675, 0.5602], ["N", 0.332, 0.003, 0.5638], ["N", 0.1673, 0.1652, 0.5624], ["N", 0.3296, 0.4952, 0.565], ["N", 0.4988, 0.833, 0.5626], ["N", 0.504, 0.3353, 0.5608], ["N", 0.6654, 0.6627, 0.5607], ["N", 0.838, 0.0003, 0.5624], ["N", 0.6651, 0.1619, 0.5617], ["N", 0.834, 0.4995, 0.5607], ["N", 0.9988, 0.8296, 0.5607], ["N", 0.9989, 0.3292, 0.5608], ["Ga", 0.1673, 0.667, 0.5211], ["Ga", 0.3339, 0.0014, 0.5227], ["Ga", 0.1669, 0.1668, 0.5226], ["Ga", 0.3316, 0.4987, 0.5231], ["Ga", 0.4991, 0.8336, 0.5223], ["Ga", 0.5004, 0.3333, 0.5214], ["Ga", 0.6662, 0.6658, 0.521], ["Ga", 0.835, 0.0011, 0.5222], ["Ga", 0.6666, 0.1654, 0.5221], ["Ga", 0.8333, 0.4997, 0.521], ["Ga", 0.0002, 0.8335, 0.5212], ["Ga", 0.0001, 0.3318, 0.5216], ["N", 0.0, 0.5, 0.5086], ["N", 0.1667, 0.8333, 0.5086], ["N", 0.0, 0.0, 0.5086], ["N", 0.1667, 0.3333, 0.5086], ["N", 0.3333, 0.6667, 0.5086], ["N", 0.3333, 0.1667, 0.5086], ["N", 0.5, 0.5, 0.5086], ["N", 0.6667, 0.8333, 0.5086], ["N", 0.5, 0.0, 0.5086], ["N", 0.6667, 0.3333, 0.5086], ["N", 0.8333, 0.6667, 0.5086], ["N", 0.8333, 0.1667, 0.5086], ["Ga", 0.0, 0.5, 0.4685], ["Ga", 0.1667, 0.8333, 0.4685], ["Ga", 0.0, 0.0, 0.4685], ["Ga", 0.1667, 0.3333, 0.4685], ["Ga", 0.3333, 0.6667, 0.4685], ["Ga", 0.3333, 0.1667, 0.4685], ["Ga", 0.5, 0.5, 0.4685], ["Ga", 0.6667, 0.8333, 0.4685], ["Ga", 0.5, 0.0, 0.4685], ["Ga", 0.6667, 0.3333, 0.4685], ["Ga", 0.8333, 0.6667, 0.4685], ["Ga", 0.8333, 0.1667, 0.4685], ["N", 0.1667, 0.6667, 0.4554], ["N", 0.3333, 1.0, 0.4554], ["N", 0.1667, 0.1667, 0.4554], ["N", 0.3333, 0.5, 0.4554], ["N", 0.5, 0.8333, 0.4554], ["N", 0.5, 0.3333, 0.4554], ["N", 0.6667, 0.6667, 0.4554], ["N", 0.8333, 1.0, 0.4554], ["N", 0.6667, 0.1667, 0.4554], ["N", 0.8333, 0.5, 0.4554], ["N", 0.0, 0.8333, 0.4554], ["N", 1.0, 0.3333, 0.4554], ["Ga", 0.1667, 0.6667, 0.4153], ["Ga", 0.3333, 1.0, 0.4153], ["Ga", 0.1667, 0.1667, 0.4153], ["Ga", 0.3333, 0.5, 0.4153], ["Ga", 0.5, 0.8333, 0.4153], ["Ga", 0.5, 0.3333, 0.4153], ["Ga", 0.6667, 0.6667, 0.4153], ["Ga", 0.8333, 1.0, 0.4153], ["Ga", 0.6667, 0.1667, 0.4153], ["Ga", 0.8333, 0.5, 0.4153], ["Ga", 0.0, 0.8333, 0.4153], ["Ga", 1.0, 0.3333, 0.4153], ["N", 0.0, 0.5, 0.4022], ["N", 0.1667, 0.8333, 0.4022], ["N", 0.0, 0.0, 0.4022], ["N", 0.1667, 0.3333, 0.4022], ["N", 0.3333, 0.6667, 0.4022], ["N", 0.3333, 0.1667, 0.4022], ["N", 0.5, 0.5, 0.4022], ["N", 0.6667, 0.8333, 0.4022], ["N", 0.5, 0.0, 0.4022], ["N", 0.6667, 0.3333, 0.4022], ["N", 0.8333, 0.6667, 0.4022], ["N", 0.8333, 0.1667, 0.4022], ["Ga", 0.0, 0.5, 0.3621], ["Ga", 0.1667, 0.8333, 0.3621], ["Ga", 0.0, 0.0, 0.3621], ["Ga", 0.1667, 0.3333, 0.3621], ["Ga", 0.3333, 0.6667, 0.3621], ["Ga", 0.3333, 0.1667, 0.3621], ["Ga", 0.5, 0.5, 0.3621], ["Ga", 0.6667, 0.8333, 0.3621], ["Ga", 0.5, 0.0, 0.3621], ["Ga", 0.6667, 0.3333, 0.3621], ["Ga", 0.8333, 0.6667, 0.3621], ["Ga", 0.8333, 0.1667, 0.3621], ["N", 0.1667, 0.6667, 0.349], ["N", 0.3333, 1.0, 0.349], ["N", 0.1667, 0.1667, 0.349], ["N", 0.3333, 0.5, 0.349], ["N", 0.5, 0.8333, 0.349], ["N", 0.5, 0.3333, 0.349], ["N", 0.6667, 0.6667, 0.349], ["N", 0.8333, 1.0, 0.349], ["N", 0.6667, 0.1667, 0.349], ["N", 0.8333, 0.5, 0.349], ["N", 0.0, 0.8333, 0.349], ["N", 1.0, 0.3333, 0.349], ["H", 0.3333, 1.0, 0.3281], ["H", 0.1667, 0.1667, 0.3281], ["H", 0.3333, 0.5, 0.3281], ["H", 0.5, 0.8333, 0.3281], ["H", 0.6667, 0.6667, 0.3281], ["H", 0.6667, 0.1667, 0.3281], ["H", 0.8333, 0.5, 0.3281], ["H", 0.0, 0.8333, 0.3281], ["H", 1.0, 0.3333, 0.3281], ["Ga", 0.9911, 0.4938, 0.0011], ["Ga", 0.1613, 0.835, 0.0042], ["Ga", 0.0, 0.0019, 0.9934], ["Ga", 0.1676, 0.3387, 0.9999], ["Ga", 0.3368, 0.6713, 0.0012], ["Ga", 0.3341, 0.1648, 0.0001], ["Ga", 0.4975, 0.497, 0.0034], ["Ga", 0.666, 0.8332, 0.9993], ["Ga", 0.5093, 0.0011, 0.9979], ["Ga", 0.6662, 0.3345, 0.0017], ["Ga", 0.8333, 0.6664, 0.9987], ["Ga", 0.8476, 0.1676, 0.9968], ["N", 0.1621, 0.6656, 0.0119], ["N", 0.3363, 0.9966, 0.0118], ["N", 0.1661, 0.1668, 0.0107], ["N", 0.3326, 0.5019, 0.0144], ["N", 0.5043, 0.8375, 0.014], ["N", 0.4991, 0.3303, 0.015], ["N", 0.6667, 0.6651, 0.0127], ["N", 0.8365, 0.9981, 0.0119], ["N", 0.6761, 0.1706, 0.0113], ["N", 0.829, 0.502, 0.0147], ["N", 0.9952, 0.8337, 0.0131], ["N", 0.0016, 0.3342, 0.0139], ["Ga", 0.1659, 0.6655, 0.0532], ["Ga", 0.3354, 0.0004, 0.0531], ["Ga", 0.1653, 0.1658, 0.0518], ["Ga", 0.3325, 0.4996, 0.0538], ["Ga", 0.5017, 0.8346, 0.0532], ["Ga", 0.5002, 0.3328, 0.0541], ["Ga", 0.6676, 0.6673, 0.0529], ["Ga", 0.8347, 0.0002, 0.0518], ["Ga", 0.6692, 0.1672, 0.0522], ["Ga", 0.8325, 0.5008, 0.0537], ["Ga", 0.9976, 0.8337, 0.0531], ["Ga", 0.9995, 0.3324, 0.0532], ["N", 0.0, 0.5, 0.0663], ["N", 0.1667, 0.8333, 0.0663], ["N", 0.0, 0.0, 0.0663], ["N", 0.1667, 0.3333, 0.0663], ["N", 0.3333, 0.6667, 0.0663], ["N", 0.3333, 0.1667, 0.0663], ["N", 0.5, 0.5, 0.0663], ["N", 0.6667, 0.8333, 0.0663], ["N", 0.5, 0.0, 0.0663], ["N", 0.6667, 0.3333, 0.0663], ["N", 0.8333, 0.6667, 0.0663], ["N", 0.8333, 0.1667, 0.0663], ["Ga", 0.0, 0.5, 0.1064], ["Ga", 0.1667, 0.8333, 0.1064], ["Ga", 0.0, 0.0, 0.1064], ["Ga", 0.1667, 0.3333, 0.1064], ["Ga", 0.3333, 0.6667, 0.1064], ["Ga", 0.3333, 0.1667, 0.1064], ["Ga", 0.5, 0.5, 0.1064], ["Ga", 0.6667, 0.8333, 0.1064], ["Ga", 0.5, 0.0, 0.1064], ["Ga", 0.6667, 0.3333, 0.1064], ["Ga", 0.8333, 0.6667, 0.1064], ["Ga", 0.8333, 0.1667, 0.1064], ["N", 0.1667, 0.6667, 0.1196], ["N", 0.3333, 1.0, 0.1196], ["N", 0.1667, 0.1667, 0.1196], ["N", 0.3333, 0.5, 0.1196], ["N", 0.5, 0.8333, 0.1196], ["N", 0.5, 0.3333, 0.1196], ["N", 0.6667, 0.6667, 0.1196], ["N", 0.8333, 1.0, 0.1196], ["N", 0.6667, 0.1667, 0.1196], ["N", 0.8333, 0.5, 0.1196], ["N", 0.0, 0.8333, 0.1196], ["N", 1.0, 0.3333, 0.1196], ["Ga", 0.1667, 0.6667, 0.1597], ["Ga", 0.3333, 1.0, 0.1597], ["Ga", 0.1667, 0.1667, 0.1597], ["Ga", 0.3333, 0.5, 0.1597], ["Ga", 0.5, 0.8333, 0.1597], ["Ga", 0.5, 0.3333, 0.1597], ["Ga", 0.6667, 0.6667, 0.1597], ["Ga", 0.8333, 1.0, 0.1597], ["Ga", 0.6667, 0.1667, 0.1597], ["Ga", 0.8333, 0.5, 0.1597], ["Ga", 0.0, 0.8333, 0.1597], ["Ga", 1.0, 0.3333, 0.1597], ["N", 0.0, 0.5, 0.1728], ["N", 0.1667, 0.8333, 0.1728], ["N", 0.0, 0.0, 0.1728], ["N", 0.1667, 0.3333, 0.1728], ["N", 0.3333, 0.6667, 0.1728], ["N", 0.3333, 0.1667, 0.1728], ["N", 0.5, 0.5, 0.1728], ["N", 0.6667, 0.8333, 0.1728], ["N", 0.5, 0.0, 0.1728], ["N", 0.6667, 0.3333, 0.1728], ["N", 0.8333, 0.6667, 0.1728], ["N", 0.8333, 0.1667, 0.1728], ["Ga", 0.0, 0.5, 0.2129], ["Ga", 0.1667, 0.8333, 0.2129], ["Ga", 0.0, 0.0, 0.2129], ["Ga", 0.1667, 0.3333, 0.2129], ["Ga", 0.3333, 0.6667, 0.2129], ["Ga", 0.3333, 0.1667, 0.2129], ["Ga", 0.5, 0.5, 0.2129], ["Ga", 0.6667, 0.8333, 0.2129], ["Ga", 0.5, 0.0, 0.2129], ["Ga", 0.6667, 0.3333, 0.2129], ["Ga", 0.8333, 0.6667, 0.2129], ["Ga", 0.8333, 0.1667, 0.2129], ["N", 0.1667, 0.6667, 0.226], ["N", 0.3333, 1.0, 0.226], ["N", 0.1667, 0.1667, 0.226], ["N", 0.3333, 0.5, 0.226], ["N", 0.5, 0.8333, 0.226], ["N", 0.5, 0.3333, 0.226], ["N", 0.6667, 0.6667, 0.226], ["N", 0.8333, 1.0, 0.226], ["N", 0.6667, 0.1667, 0.226], ["N", 0.8333, 0.5, 0.226], ["N", 0.0, 0.8333, 0.226], ["N", 1.0, 0.3333, 0.226], ["H", 0.3333, 1.0, 0.2469], ["H", 0.1667, 0.1667, 0.2469], ["H", 0.3333, 0.5, 0.2469], ["H", 0.5, 0.8333, 0.2469], ["H", 0.6667, 0.6667, 0.2469], ["H", 0.6667, 0.1667, 0.2469], ["H", 0.8333, 0.5, 0.2469], ["H", 0.0, 0.8333, 0.2469], ["H", 1.0, 0.3333, 0.2469], ["O", 0.3299, 0.9453, 0.7717], ["Sn", 0.4058, 0.0499, 0.7002], ["Si", 0.5365, 0.0149, 0.6444], ["O", 0.6752, 0.8054, 0.609], ["Si", 0.6829, 0.3289, 0.6419], ["Si", 0.58, 0.0221, 0.9307], ["O", 0.3435, 0.385, 0.6556], ["O", 0.1907, 0.1774, 0.8546], ["O", 0.3128, 0.506, 0.834], ["Si", 0.0525, 0.268, 0.9416], ["Sn", 0.4491, 0.7073, 0.821], ["O", 0.1216, 0.435, 0.7447], ["O", 0.5431, 0.6476, 0.9234], ["O", 0.4036, 0.9624, 0.6659], ["O", 0.9481, 0.1561, 0.9654], ["O", 0.9823, 0.8208, 0.8544], ["O", 0.2377, 0.2851, 0.8076], ["O", 0.0362, 0.9579, 0.6111], ["O", 0.6331, 0.9142, 0.9171], ["Sn", 0.9987, 0.866, 0.9259], ["Si", 0.4825, 0.3294, 0.9508], ["O", 0.9355, 0.1975, 0.7184], ["Sn", 0.597, 0.2998, 0.7378], ["Si", 0.9611, 0.2082, 0.6327], ["O", 0.7042, 0.8286, 0.9635], ["O", 0.9157, 0.9265, 0.7034], ["O", 0.0197, 0.5001, 0.6084], ["O", 0.8434, 0.0093, 0.876], ["O", 0.6933, 0.1758, 0.9201], ["O", 0.4585, 0.0789, 0.8163], ["Sn", 0.0011, 0.0099, 0.8581], ["O", 0.9285, 0.0712, 0.6515], ["O", 0.9672, 0.4709, 0.6983], ["O", 0.4571, 0.4522, 0.9659], ["Si", 0.0817, 0.2804, 0.7353], ["O", 0.9883, 0.8061, 0.7724], ["Sn", 0.9801, 0.7656, 0.8133], ["O", 0.1725, 0.3935, 0.9627], ["O", 0.5762, 0.014, 0.9633], ["O", 0.063, 0.947, 0.9626], ["Si", 0.6874, 0.69, 0.6257], ["O", 0.8291, 0.1703, 0.6128], ["O", 0.6763, 0.9228, 0.7049], ["O", 0.5518, 0.3277, 0.7738], ["Si", 0.8195, 0.4861, 0.951], ["O", 0.2246, 0.9048, 0.718], ["O", 0.3866, 0.1294, 0.881], ["Si", 0.3315, 0.9332, 0.8055], ["O", 0.9815, 0.6078, 0.8348], ["O", 0.2228, 0.062, 0.6803], ["O", 0.948, 0.0041, 0.8157], ["O", 0.5698, 0.1183, 0.7248], ["O", 0.1503, 0.2268, 0.9245], ["O", 0.0085, 0.3882, 0.7935], ["O", 0.9104, 0.4322, 0.9675], ["Sn", 0.7585, 0.9224, 0.6693], ["Sn", 0.0827, 0.7172, 0.8711], ["O", 0.3876, 0.1796, 0.9645], ["Sn", 0.6441, 0.9205, 0.8701], ["O", 0.7805, 0.6998, 0.8116], ["O", 0.6803, 0.3469, 0.6097], ["O", 0.0983, 0.0071, 0.8958], ["Si", 0.8959, 0.5257, 0.7204], ["Si", 0.4063, 0.9968, 0.8847], ["O", 0.8196, 0.448, 0.9195], ["O", 0.5558, 0.3544, 0.6528], ["O", 0.8354, 0.6903, 0.6135], ["Si", 0.3107, 0.3391, 0.838], ["O", 0.0542, 0.1763, 0.7613], ["O", 0.1119, 0.5456, 0.8662], ["O", 0.1814, 0.9055, 0.8166], ["Si", 0.973, 0.4586, 0.6655], ["O", 0.4288, 0.9741, 0.9175], ["Sn", 0.0393, 0.2138, 0.8016], ["O", 0.9878, 0.328, 0.6557], ["Si", 0.4496, 0.3757, 0.6334], ["Si", 0.1432, 0.6349, 0.6231], ["O", 0.4808, 0.0099, 0.6137], ["Si", 0.8306, 0.313, 0.9079], ["Sn", 0.2759, 0.2098, 0.8961], ["O", 0.3673, 0.2645, 0.61], ["O", 0.2435, 0.5324, 0.9135], ["Sn", 0.1499, 0.8123, 0.7554], ["O", 0.9807, 0.2514, 0.8377], ["O", 0.0326, 0.723, 0.9099], ["O", 0.3358, 0.3924, 0.8736], ["O", 0.4488, 0.3355, 0.9197], ["O", 0.1442, 0.6474, 0.7715], ["O", 0.8088, 0.8163, 0.916], ["O", 0.7115, 0.728, 0.6575], ["Sn", 0.5619, 0.2811, 0.813], ["O", 0.8293, 0.4477, 0.6544], ["O", 0.4668, 0.3594, 0.8336], ["Sn", 0.2908, 0.5489, 0.8752], ["O", 0.8301, 0.325, 0.8756], ["O", 0.607, 0.9219, 0.6489], ["O", 0.6489, 0.3779, 0.9619], ["O", 0.2972, 0.6797, 0.6127], ["O", 0.7778, 0.9792, 0.7691], ["O", 0.0986, 0.2618, 0.6134], ["Sn", 0.2935, 0.2621, 0.6871], ["Sn", 0.0567, 0.8746, 0.6945], ["O", 0.9645, 0.3096, 0.9212], ["O", 0.2119, 0.3079, 0.7163], ["O", 0.7296, 0.461, 0.7158], ["O", 0.9997, 0.799, 0.6577], ["O", 0.3704, 0.695, 0.9652], ["O", 0.8546, 0.6412, 0.9608], ["O", 0.3415, 0.7985, 0.8151], ["O", 0.7568, 0.3442, 0.8176], ["O", 0.4386, 0.2475, 0.7092], ["O", 0.1124, 0.769, 0.6125], ["Si", 0.0439, 0.4836, 0.7665], ["O", 0.552, 0.0298, 0.8698], ["Sn", 0.9275, 0.3983, 0.84], ["Sn", 0.7454, 0.8467, 0.7991], ["Sn", 0.3633, 0.5459, 0.9433], ["O", 0.549, 0.5319, 0.6166], ["O", 0.6444, 0.1776, 0.6537], ["O", 0.9851, 0.6981, 0.7195], ["Sn", 0.8293, 0.0033, 0.7314], ["Si", 0.9994, 0.8146, 0.6255], ["O", 0.4714, 0.7238, 0.8645], ["Si", 0.6725, 0.7972, 0.9317], ["O", 0.6457, 0.8876, 0.8293], ["O", 0.2825, 0.8511, 0.8725], ["O", 0.9035, 0.4663, 0.7506], ["O", 0.1095, 0.6069, 0.6554], ["O", 0.5481, 0.7028, 0.7884]]}, "structure_after_r2scan": {"lattice_angstrom": [[9.567, 5.524, 0.0], [-9.567, 5.524, 0.0], [0.0, 0.0, 48.797]], "sites_fractional": [["Ga", 0.9992, 0.4964, 0.5721], ["Ga", 0.1642, 0.8305, 0.5731], ["Ga", 0.0029, 0.9979, 0.5757], ["Ga", 0.1542, 0.3226, 0.5787], ["Ga", 0.3301, 0.6679, 0.5765], ["Ga", 0.3362, 0.1765, 0.5765], ["Ga", 0.4997, 0.4974, 0.5741], ["Ga", 0.6672, 0.8341, 0.5732], ["Ga", 0.4983, 0.0011, 0.5773], ["Ga", 0.668, 0.3307, 0.5736], ["Ga", 0.8317, 0.6637, 0.5724], ["Ga", 0.8321, 0.1672, 0.5758], ["N", 0.1676, 0.6678, 0.5603], ["N", 0.3304, 0.0033, 0.5637], ["N", 0.1663, 0.1658, 0.5626], ["N", 0.3286, 0.4957, 0.5653], ["N", 0.4978, 0.8335, 0.5629], ["N", 0.5031, 0.3353, 0.5609], ["N", 0.6645, 0.6629, 0.561], ["N", 0.8369, 0.0007, 0.5625], ["N", 0.6641, 0.1623, 0.5618], ["N", 0.8331, 0.4996, 0.5609], ["N", 0.9977, 0.8295, 0.5608], ["N", 0.9983, 0.3298, 0.561], ["Ga", 0.1672, 0.667, 0.5211], ["Ga", 0.3336, 0.0015, 0.5227], ["Ga", 0.1668, 0.167, 0.5226], ["Ga", 0.3313, 0.4987, 0.5231], ["Ga", 0.499, 0.8337, 0.5224], ["Ga", 0.5003, 0.3333, 0.5214], ["Ga", 0.6661, 0.6659, 0.5211], ["Ga", 0.8349, 0.0012, 0.5223], ["Ga", 0.6665, 0.1655, 0.5221], ["Ga", 0.8333, 0.4998, 0.5211], ["Ga", 1.0, 0.8335, 0.5212], ["Ga", 0.0001, 0.332, 0.5217], ["N", 0.0, 0.5, 0.5086], ["N", 0.1667, 0.8333, 0.5086], ["N", 0.0, 0.0, 0.5086], ["N", 0.1667, 0.3333, 0.5086], ["N", 0.3333, 0.6667, 0.5086], ["N", 0.3333, 0.1667, 0.5086], ["N", 0.5, 0.5, 0.5086], ["N", 0.6667, 0.8333, 0.5086], ["N", 0.5, 0.0, 0.5086], ["N", 0.6667, 0.3333, 0.5086], ["N", 0.8333, 0.6667, 0.5086], ["N", 0.8333, 0.1667, 0.5086], ["Ga", 0.0, 0.5, 0.4685], ["Ga", 0.1667, 0.8333, 0.4685], ["Ga", 0.0, 0.0, 0.4685], ["Ga", 0.1667, 0.3333, 0.4685], ["Ga", 0.3333, 0.6667, 0.4685], ["Ga", 0.3333, 0.1667, 0.4685], ["Ga", 0.5, 0.5, 0.4685], ["Ga", 0.6667, 0.8333, 0.4685], ["Ga", 0.5, 0.0, 0.4685], ["Ga", 0.6667, 0.3333, 0.4685], ["Ga", 0.8333, 0.6667, 0.4685], ["Ga", 0.8333, 0.1667, 0.4685], ["N", 0.1667, 0.6667, 0.4554], ["N", 0.3333, 1.0, 0.4554], ["N", 0.1667, 0.1667, 0.4554], ["N", 0.3333, 0.5, 0.4554], ["N", 0.5, 0.8333, 0.4554], ["N", 0.5, 0.3333, 0.4554], ["N", 0.6667, 0.6667, 0.4554], ["N", 0.8333, 1.0, 0.4554], ["N", 0.6667, 0.1667, 0.4554], ["N", 0.8333, 0.5, 0.4554], ["N", 0.0, 0.8333, 0.4554], ["N", 1.0, 0.3333, 0.4554], ["Ga", 0.1667, 0.6667, 0.4153], ["Ga", 0.3333, 1.0, 0.4153], ["Ga", 0.1667, 0.1667, 0.4153], ["Ga", 0.3333, 0.5, 0.4153], ["Ga", 0.5, 0.8333, 0.4153], ["Ga", 0.5, 0.3333, 0.4153], ["Ga", 0.6667, 0.6667, 0.4153], ["Ga", 0.8333, 1.0, 0.4153], ["Ga", 0.6667, 0.1667, 0.4153], ["Ga", 0.8333, 0.5, 0.4153], ["Ga", 0.0, 0.8333, 0.4153], ["Ga", 1.0, 0.3333, 0.4153], ["N", 0.0, 0.5, 0.4022], ["N", 0.1667, 0.8333, 0.4022], ["N", 0.0, 0.0, 0.4022], ["N", 0.1667, 0.3333, 0.4022], ["N", 0.3333, 0.6667, 0.4022], ["N", 0.3333, 0.1667, 0.4022], ["N", 0.5, 0.5, 0.4022], ["N", 0.6667, 0.8333, 0.4022], ["N", 0.5, 0.0, 0.4022], ["N", 0.6667, 0.3333, 0.4022], ["N", 0.8333, 0.6667, 0.4022], ["N", 0.8333, 0.1667, 0.4022], ["Ga", 0.0, 0.5, 0.3621], ["Ga", 0.1667, 0.8333, 0.3621], ["Ga", 0.0, 0.0, 0.3621], ["Ga", 0.1667, 0.3333, 0.3621], ["Ga", 0.3333, 0.6667, 0.3621], ["Ga", 0.3333, 0.1667, 0.3621], ["Ga", 0.5, 0.5, 0.3621], ["Ga", 0.6667, 0.8333, 0.3621], ["Ga", 0.5, 0.0, 0.3621], ["Ga", 0.6667, 0.3333, 0.3621], ["Ga", 0.8333, 0.6667, 0.3621], ["Ga", 0.8333, 0.1667, 0.3621], ["N", 0.1667, 0.6667, 0.349], ["N", 0.3333, 1.0, 0.349], ["N", 0.1667, 0.1667, 0.349], ["N", 0.3333, 0.5, 0.349], ["N", 0.5, 0.8333, 0.349], ["N", 0.5, 0.3333, 0.349], ["N", 0.6667, 0.6667, 0.349], ["N", 0.8333, 1.0, 0.349], ["N", 0.6667, 0.1667, 0.349], ["N", 0.8333, 0.5, 0.349], ["N", 0.0, 0.8333, 0.349], ["N", 1.0, 0.3333, 0.349], ["H", 0.3333, 1.0, 0.3281], ["H", 0.1667, 0.1667, 0.3281], ["H", 0.3333, 0.5, 0.3281], ["H", 0.5, 0.8333, 0.3281], ["H", 0.6667, 0.6667, 0.3281], ["H", 0.6667, 0.1667, 0.3281], ["H", 0.8333, 0.5, 0.3281], ["H", 0.0, 0.8333, 0.3281], ["H", 1.0, 0.3333, 0.3281], ["Ga", 0.9921, 0.4947, 0.001], ["Ga", 0.164, 0.8355, 0.0044], ["Ga", 0.0015, 0.0017, 0.9951], ["Ga", 0.166, 0.342, 0.0006], ["Ga", 0.3395, 0.6716, 0.0009], ["Ga", 0.3347, 0.1671, 0.0], ["Ga", 0.4964, 0.4981, 0.0026], ["Ga", 0.6645, 0.8337, 0.9981], ["Ga", 0.5107, 0.0037, 0.9983], ["Ga", 0.6673, 0.3366, 0.002], ["Ga", 0.8335, 0.6676, 0.999], ["Ga", 0.8479, 0.1695, 0.9965], ["N", 0.1643, 0.6662, 0.0116], ["N", 0.3373, 0.9991, 0.012], ["N", 0.1669, 0.1699, 0.0109], ["N", 0.3332, 0.5021, 0.0148], ["N", 0.5056, 0.8401, 0.0141], ["N", 0.5, 0.3325, 0.0148], ["N", 0.6662, 0.6665, 0.0122], ["N", 0.8365, 0.9995, 0.0114], ["N", 0.6771, 0.173, 0.0115], ["N", 0.8306, 0.5039, 0.0148], ["N", 0.9975, 0.8345, 0.0131], ["N", 0.9994, 0.3346, 0.0144], ["Ga", 0.1662, 0.6654, 0.0531], ["Ga", 0.3358, 0.0009, 0.0531], ["Ga", 0.1656, 0.1666, 0.0519], ["Ga", 0.3329, 0.4998, 0.0539], ["Ga", 0.502, 0.835, 0.0532], ["Ga", 0.5003, 0.3334, 0.054], ["Ga", 0.6672, 0.6674, 0.0526], ["Ga", 0.8341, 0.0003, 0.0516], ["Ga", 0.6695, 0.1676, 0.0522], ["Ga", 0.8326, 0.5009, 0.0538], ["Ga", 0.9978, 0.8336, 0.0532], ["Ga", 0.999, 0.3323, 0.0534], ["N", 0.0, 0.5, 0.0663], ["N", 0.1667, 0.8333, 0.0663], ["N", 0.0, 0.0, 0.0663], ["N", 0.1667, 0.3333, 0.0663], ["N", 0.3333, 0.6667, 0.0663], ["N", 0.3333, 0.1667, 0.0663], ["N", 0.5, 0.5, 0.0663], ["N", 0.6667, 0.8333, 0.0663], ["N", 0.5, 0.0, 0.0663], ["N", 0.6667, 0.3333, 0.0663], ["N", 0.8333, 0.6667, 0.0663], ["N", 0.8333, 0.1667, 0.0663], ["Ga", 0.0, 0.5, 0.1064], ["Ga", 0.1667, 0.8333, 0.1064], ["Ga", 0.0, 0.0, 0.1064], ["Ga", 0.1667, 0.3333, 0.1064], ["Ga", 0.3333, 0.6667, 0.1064], ["Ga", 0.3333, 0.1667, 0.1064], ["Ga", 0.5, 0.5, 0.1064], ["Ga", 0.6667, 0.8333, 0.1064], ["Ga", 0.5, 0.0, 0.1064], ["Ga", 0.6667, 0.3333, 0.1064], ["Ga", 0.8333, 0.6667, 0.1064], ["Ga", 0.8333, 0.1667, 0.1064], ["N", 0.1667, 0.6667, 0.1196], ["N", 0.3333, 1.0, 0.1196], ["N", 0.1667, 0.1667, 0.1196], ["N", 0.3333, 0.5, 0.1196], ["N", 0.5, 0.8333, 0.1196], ["N", 0.5, 0.3333, 0.1196], ["N", 0.6667, 0.6667, 0.1196], ["N", 0.8333, 1.0, 0.1196], ["N", 0.6667, 0.1667, 0.1196], ["N", 0.8333, 0.5, 0.1196], ["N", 0.0, 0.8333, 0.1196], ["N", 1.0, 0.3333, 0.1196], ["Ga", 0.1667, 0.6667, 0.1597], ["Ga", 0.3333, 1.0, 0.1597], ["Ga", 0.1667, 0.1667, 0.1597], ["Ga", 0.3333, 0.5, 0.1597], ["Ga", 0.5, 0.8333, 0.1597], ["Ga", 0.5, 0.3333, 0.1597], ["Ga", 0.6667, 0.6667, 0.1597], ["Ga", 0.8333, 1.0, 0.1597], ["Ga", 0.6667, 0.1667, 0.1597], ["Ga", 0.8333, 0.5, 0.1597], ["Ga", 0.0, 0.8333, 0.1597], ["Ga", 1.0, 0.3333, 0.1597], ["N", 0.0, 0.5, 0.1728], ["N", 0.1667, 0.8333, 0.1728], ["N", 0.0, 0.0, 0.1728], ["N", 0.1667, 0.3333, 0.1728], ["N", 0.3333, 0.6667, 0.1728], ["N", 0.3333, 0.1667, 0.1728], ["N", 0.5, 0.5, 0.1728], ["N", 0.6667, 0.8333, 0.1728], ["N", 0.5, 0.0, 0.1728], ["N", 0.6667, 0.3333, 0.1728], ["N", 0.8333, 0.6667, 0.1728], ["N", 0.8333, 0.1667, 0.1728], ["Ga", 0.0, 0.5, 0.2129], ["Ga", 0.1667, 0.8333, 0.2129], ["Ga", 0.0, 0.0, 0.2129], ["Ga", 0.1667, 0.3333, 0.2129], ["Ga", 0.3333, 0.6667, 0.2129], ["Ga", 0.3333, 0.1667, 0.2129], ["Ga", 0.5, 0.5, 0.2129], ["Ga", 0.6667, 0.8333, 0.2129], ["Ga", 0.5, 0.0, 0.2129], ["Ga", 0.6667, 0.3333, 0.2129], ["Ga", 0.8333, 0.6667, 0.2129], ["Ga", 0.8333, 0.1667, 0.2129], ["N", 0.1667, 0.6667, 0.226], ["N", 0.3333, 1.0, 0.226], ["N", 0.1667, 0.1667, 0.226], ["N", 0.3333, 0.5, 0.226], ["N", 0.5, 0.8333, 0.226], ["N", 0.5, 0.3333, 0.226], ["N", 0.6667, 0.6667, 0.226], ["N", 0.8333, 1.0, 0.226], ["N", 0.6667, 0.1667, 0.226], ["N", 0.8333, 0.5, 0.226], ["N", 0.0, 0.8333, 0.226], ["N", 1.0, 0.3333, 0.226], ["H", 0.3333, 1.0, 0.2469], ["H", 0.1667, 0.1667, 0.2469], ["H", 0.3333, 0.5, 0.2469], ["H", 0.5, 0.8333, 0.2469], ["H", 0.6667, 0.6667, 0.2469], ["H", 0.6667, 0.1667, 0.2469], ["H", 0.8333, 0.5, 0.2469], ["H", 0.0, 0.8333, 0.2469], ["H", 1.0, 0.3333, 0.2469], ["O", 0.3381, 0.9688, 0.7714], ["Sn", 0.3967, 0.0626, 0.6994], ["Si", 0.5285, 0.0173, 0.6443], ["O", 0.6753, 0.8074, 0.6094], ["Si", 0.6792, 0.329, 0.6419], ["Si", 0.5827, 0.0315, 0.9311], ["O", 0.3439, 0.3923, 0.6556], ["O", 0.1931, 0.2086, 0.8561], ["O", 0.3123, 0.5275, 0.835], ["Si", 0.0584, 0.2965, 0.9428], ["Sn", 0.4528, 0.7273, 0.8216], ["O", 0.1176, 0.4483, 0.745], ["O", 0.5392, 0.6447, 0.923], ["O", 0.3975, 0.9708, 0.6659], ["O", 0.9521, 0.1739, 0.9641], ["O", 0.0033, 0.8627, 0.8561], ["O", 0.2447, 0.3096, 0.8087], ["O", 0.032, 0.9604, 0.6114], ["O", 0.6222, 0.9153, 0.9169], ["Sn", 0.9911, 0.8894, 0.9256], ["Si", 0.4838, 0.3296, 0.9505], ["O", 0.9196, 0.2069, 0.7214], ["Sn", 0.5856, 0.3108, 0.7377], ["Si", 0.9579, 0.2142, 0.633], ["O", 0.7068, 0.836, 0.9624], ["O", 0.9143, 0.9393, 0.7037], ["O", 0.0164, 0.5029, 0.6088], ["O", 0.8389, 0.0328, 0.8768], ["O", 0.7044, 0.1828, 0.9207], ["O", 0.4744, 0.1044, 0.8155], ["Sn", 0.0019, 0.0432, 0.8595], ["O", 0.9218, 0.0756, 0.6517], ["O", 0.9623, 0.4799, 0.6989], ["O", 0.4515, 0.4481, 0.9652], ["Si", 0.0715, 0.2913, 0.7362], ["O", 0.9976, 0.831, 0.7736], ["Sn", 0.9932, 0.803, 0.8151], ["O", 0.1638, 0.4202, 0.9655], ["O", 0.579, 0.0217, 0.9637], ["O", 0.0581, 0.9605, 0.9623], ["Si", 0.6868, 0.6916, 0.6261], ["O", 0.827, 0.1755, 0.6127], ["O", 0.6682, 0.9287, 0.7038], ["O", 0.5509, 0.347, 0.774], ["Si", 0.8189, 0.4905, 0.9512], ["O", 0.2204, 0.9146, 0.7181], ["O", 0.355, 0.1197, 0.8811], ["Si", 0.3437, 0.9596, 0.8053], ["O", 0.9852, 0.6371, 0.8359], ["O", 0.2147, 0.0697, 0.6803], ["O", 0.9531, 0.0279, 0.8167], ["O", 0.5596, 0.1306, 0.7242], ["O", 0.1983, 0.3035, 0.9276], ["O", 0.0144, 0.4143, 0.7945], ["O", 0.9108, 0.4368, 0.9673], ["Sn", 0.7487, 0.9253, 0.6681], ["Sn", 0.0843, 0.7374, 0.872], ["O", 0.3859, 0.1805, 0.9644], ["Sn", 0.6415, 0.9416, 0.87], ["O", 0.792, 0.7274, 0.8137], ["O", 0.6758, 0.3494, 0.6099], ["O", 0.0842, 0.0558, 0.9], ["Si", 0.8912, 0.5367, 0.7207], ["Si", 0.4015, 0.0065, 0.8859], ["O", 0.8222, 0.4569, 0.9195], ["O", 0.5496, 0.3499, 0.6533], ["O", 0.8342, 0.6922, 0.614], ["Si", 0.3151, 0.3659, 0.8393], ["O", 0.059, 0.1971, 0.7629], ["O", 0.1065, 0.5598, 0.8672], ["O", 0.1962, 0.9354, 0.8169], ["Si", 0.9687, 0.4634, 0.6661], ["O", 0.4329, 0.9954, 0.9186], ["Sn", 0.0472, 0.2401, 0.8024], ["O", 0.9839, 0.3321, 0.6565], ["Si", 0.4476, 0.3774, 0.6337], ["Si", 0.1401, 0.6375, 0.6234], ["O", 0.4741, 0.0139, 0.6135], ["Si", 0.834, 0.3234, 0.9074], ["Sn", 0.2823, 0.2363, 0.8966], ["O", 0.3644, 0.2678, 0.6101], ["O", 0.2567, 0.5868, 0.9144], ["Sn", 0.1563, 0.8339, 0.7564], ["O", 0.9813, 0.2713, 0.8381], ["O", 0.0364, 0.7536, 0.9102], ["O", 0.3439, 0.4223, 0.8753], ["O", 0.4621, 0.3333, 0.9187], ["O", 0.1516, 0.6676, 0.7706], ["O", 0.7997, 0.8213, 0.9142], ["O", 0.7088, 0.7318, 0.6578], ["Sn", 0.5654, 0.3066, 0.8135], ["O", 0.8242, 0.4494, 0.6547], ["O", 0.4703, 0.3808, 0.8355], ["Sn", 0.2924, 0.5757, 0.8763], ["O", 0.8285, 0.3355, 0.8751], ["O", 0.5925, 0.9177, 0.6483], ["O", 0.6492, 0.3791, 0.9621], ["O", 0.2938, 0.6811, 0.6129], ["O", 0.7753, 0.9845, 0.7683], ["O", 0.097, 0.268, 0.6141], ["Sn", 0.2798, 0.2691, 0.687], ["Sn", 0.0492, 0.8799, 0.6948], ["O", 0.9754, 0.3281, 0.9193], ["O", 0.192, 0.314, 0.7148], ["O", 0.7243, 0.4688, 0.7163], ["O", 0.9976, 0.8038, 0.6579], ["O", 0.3962, 0.6957, 0.9663], ["O", 0.8515, 0.6437, 0.9613], ["O", 0.3502, 0.8225, 0.8146], ["O", 0.7607, 0.3742, 0.8187], ["O", 0.4247, 0.2585, 0.7099], ["O", 0.1106, 0.772, 0.6128], ["Si", 0.0456, 0.5037, 0.7667], ["O", 0.5487, 0.05, 0.8705], ["Sn", 0.9314, 0.422, 0.8404], ["Sn", 0.749, 0.8662, 0.8002], ["Sn", 0.3548, 0.5407, 0.9419], ["O", 0.5495, 0.5334, 0.6172], ["O", 0.6436, 0.1779, 0.6535], ["O", 0.9755, 0.7081, 0.7193], ["Sn", 0.8188, 0.0078, 0.7304], ["Si", 0.9978, 0.8179, 0.6257], ["O", 0.4778, 0.7432, 0.8645], ["Si", 0.6635, 0.7978, 0.9309], ["O", 0.649, 0.9132, 0.8291], ["O", 0.287, 0.8521, 0.8747], ["O", 0.9046, 0.4856, 0.7514], ["O", 0.1059, 0.6102, 0.6557], ["O", 0.5528, 0.714, 0.7904]]}, "definitions": "The barrier for holes is the channel's valence edge less the insulator's, and that for electrons is the insulator's conduction edge less the channel's. By our own rule, the glass's valence edge passes over one filled level for every 20 anions, which in oxides usually puts it 0.2 to 0.7 eV under the highest, and with nitrogen can put it further. Its conduction edge passes over up to as many empty levels that are spread over fewer than ten atoms.", "notes_on_the_results": {"known_limit": "Against 12 measured cases on GaN and SiC, ten of this method's conduction edges were within about 0.8 eV, as often high as low. MgO's was about 3 eV too low, and that of an oxide of Al and Ti 1.5 eV too high. So a change in the barrier for electrons between insulators was no better than predicting none. "}, "run_times": ["r²SCAN and HSE06 on the channel's crystal (4 atoms): 11 s on 16 vCPUs (Intel Xeon).", "melt, quench and vibrations of the glass with PET-MAD, 6 runs (114 atoms): 2,376 to 2,597 s each on 4 vCPUs (AMD EPYC).", "r²SCAN relaxation of the glass in the DFT code, 6 runs (114 atoms): 171 to 1,532 s each on 16 vCPUs (AMD EPYC, Intel Xeon).", "levels of the glass in the DFT code, once with HSE06 and twice with dielectric-dependent PBE0, 6 runs (114 atoms): 334 to 746 s each on 16 vCPUs (AMD EPYC, Intel Xeon).", "melt and quench of the insulator on the channel with PET-MAD, 10 runs (297 atoms): 1,121 to 2,163 s each on 16 vCPUs (AMD EPYC, Intel Xeon).", "r²SCAN relaxation of the stack in the DFT code, 10 runs (387 atoms): 401 to 1,126 s each on 16 vCPUs (AMD EPYC, Intel Xeon)."]}